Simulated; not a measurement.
{"step": "SiH3N(CH3)2* → N(CH3)2* + SiH3*", "covered_by": "Ni*, 9 in the cell, or 7.8 a nm²", "face": "NiSi(111)", "about": "Part of a network of reactions for the thermal atomic layer deposition of NiSi on itself. The slab was cut from the crystal at rev-vdW-DF2's lattice (a = 5.156, b = 3.364, c = 5.600 Å), and is 8.2 Å thick, with its lowest 57% of atoms held and Ni and Si outermost. In rev-vdW-DF2 it had the lowest surface energy, by only 1 to 3%, of 39 endings of 9 low-index faces that aren't polar, each in its smallest cell, at chemical potentials midway between those of the film's equilibria with its two neighbouring solids. In rev-vdW-DF2's tests of this slab with Cl, CO and an adatom, a finer k-mesh than the energies' moved an energy of adsorption by up to 0.01 eV (0.8%), a wider cell (where the site was the same) by 0.009 eV (0.7%), and more held layers by 0.03 eV (2.3%), where the percentages are of those energies' mean size.", "method": "Plane-wave PAW DFT in our DFT code. rev-vdW-DF2 made the structures and vibrations, from starts that learned potentials proposed, and r²SCAN+rVV10, optB88-vdW and RPBE are single points on those structures. optB88-vdW is close kin to rev-vdW-DF2, so their agreement shows little. RPBE has no dispersion, so it binds large fragments too weakly, to the slab and to each other. A star marks what is adsorbed. Energies are electronic, with no zero-point energy unless they say so. PET-MAD ran with D3 dispersion. The slab is Ni42Si48, with its lowest 51 atoms held, in a cell of 1.16 nm² by 27.5 Å, with a dipole correction. Its k-mesh is 2×2 shifted for structures and 3×3 shifted for energies, which are extrapolated from a Gaussian smearing of 0.2 eV. Each energy had a search for lower electronic states. rev-vdW-DF2's also tested for a magnet, and the other methods have spin only where it found one. But r²SCAN+rVV10, which favours magnets, was tried with spin on this layer in any case. In a bond or a structure the slab's atoms are marked (s) and the layer's (l), and z is from the slab's highest atom under the layer alone. Atoms count as bonded within 1.22 times the sum of their covalent radii plus 0.1 Å, and hollows of different stacking aren't told apart. Wavenumbers are with the slab held still, so by the reduced mass the stretch of a bond to one of its atoms is too low, by up to about half where that atom is much the lighter. The layer is held still too, so the stretch of a heavy atom's bond to one of its light atoms can be several times too low. The layer serves as the surface. Its atoms stay near their places in the lowest arrangement found in which all touch the slab, and none of the slab's moves by over about 1.8 Å. Each energy is taken against that layer alone. Whatever the equation names is added to the whole layer. Whether such a layer would form, or last at a process's temperature, isn't tested here. Each reactant and product is at its lowest found, in a cell of its own with the whole layer.", "the_layer_alone_in_rev-vdW-DF2": {"copies_by_their_bonds": {"Ni to 1 Ni and 3 Si": 6, "Ni to 2 Ni and 3 Si": 3}, "contacts_of_bonding_length_between_copies": {"Ni–Ni": 9}}, "search": "The learned potential PET-MAD began 36 scans and 80 guesses with the bonds half made, and refined the lowest.", "known_errors": ["Against 15 barriers of small molecules on Ru, Rh, Ir and NiAl, derived from measurements (three are those of functionals that match molecular beams, one of them RPBE), the mean absolute error was 0.41 eV (46% of the mean size) in rev-vdW-DF2, 0.50 (55%) in r²SCAN+rVV10, 0.35 (39%) in optB88-vdW and 0.16 (18%) in RPBE. On average rev-vdW-DF2 put the 7 from the gas 0.56 eV (77%) too low, the 5 splittings on the surface 0.29 eV (31%) too low and the 3 recombinations 0.28 eV (22%) too high. In rev-vdW-DF2, 29 differences between them of over 0.2 eV (0.87 on average) were 58% off, and 86% had the right sign. So rev-vdW-DF2 missed our pass mark (0.2 eV and 25%, with differences under 50% off and 85% right in sign). RPBE met it. Trends between faces are barely tested. No measured case had a halogen, a precursor or a large ligand, or was on Mo or a silicide.", "That check is of clean faces. Among spectators only two values were checked, water's binding among O on Ru and CO's barrier to burning among O on Rh (with 0.44 of a layer, against the measured 0.5), and the mean absolute error was 0.18 eV (20% of the mean size) in rev-vdW-DF2, 0.33 (37%) in r²SCAN+rVV10, 0.18 (21%) in optB88-vdW and 0.27 (30%) in RPBE. These are too few for a pass.", "A lower arrangement may exist. A fragment that is no step's reactant has seldom had such a start.", "Of 161 random states and tops on covered faces, a search twice as long from another seed found one lower by over 0.1 eV for 29 (18%), by 1.12 eV at most, and only a higher one for 25. It found one for 1 of the 2 that had none.", "In 14 random cases with no spin in the narrower cells, VASP's r²SCAN+rVV10 gave the saddles' heights over their two ends within 0.008 eV of this program's on average (1.0% of their mean size), and 0.04 eV at worst."], "outcome": "Its barrier is unknown, which doesn't show that the step is slow. The search with the potential found no path from these reactants to these products.", "doubts": ["Some of these results are doubtful; see the notes after them."], "notes_on_the_results": {"doubts": ["In rev-vdW-DF2 2 of 5 starts of SiH3N(CH3)2* didn't stay as they were. The lowest of those became SiHN(CH3)2* + 2 H*, 0.40 eV below the given state, which may be short-lived.", "On PET-MAD 93 of 112 starts of SiH3N(CH3)2* broke up, so it may split as it lands. Its state is only the lowest that stayed whole.", "In rev-vdW-DF2 1 of 5 starts of SiH3* didn't stay as they were. The lowest of those became SiH2* + H*, 0.07 eV below the given state, which may be short-lived."]}, "run_times": ["a search for a fragment's layers with the learned potential PET-MAD (117 atoms): 2,787 s on 16 vCPUs (AMD EPYC).", "anneals by molecular dynamics, and relaxations with a learned potential, and not DFT (99 atoms): 106 s on one shared H100.", "relaxations with a learned potential, and not DFT (99 atoms): 1 s on one shared H100.", "rev-vdW-DF2 relaxation of a slab in our DFT code, 4 runs (99 atoms): 80 to 168 s each on 16 vCPUs (AMD EPYC).", "rev-vdW-DF2 single point on a slab in our DFT code, with a search for lower electronic states (99 atoms): 388 s on 16 vCPUs (AMD EPYC).", "a search for a fragment's poses with the learned potential PET-MAD (112 atoms): 1,397 s on 16 vCPUs (Intel Xeon).", "a search for a step's saddles with the learned potential PET-MAD (112 atoms): 5,374 s on 16 vCPUs (Intel Xeon)."]}